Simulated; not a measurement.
{"formula": "YIn3Se4", "space_group": "R-3m", "property": "orbital make-up of the electronic states", "method": {"name": "r²SCAN+rVV10, with Löwdin's projections of the states", "program": "our DFT code", "known_error": "In our tests on 61 crystals, our DFT code and VASP agreed within 0.05 eV on a centre and 1 point on a share nine times in ten, but another choice of orbitals often changes a share by 10 to 60% of itself, and typically moves a centre by 0.1 eV, or by 0.3 for an early metal's d and 0.7 for a metal's p."}, "notes": ["Our DFT code projects the states on free atoms' orbitals, made orthogonal by Löwdin's method, and our own script averages over energy, so counts and shares are approximate.", "A shell's centre is the mean energy of the middle 80% of its filled states, over all its element's atoms, and its marks are the means around their 10% and 90% points. Its count includes its share of the bonds, so a formally empty shell has one too.", "Energies are from the valence-band top, and states are counted down to −17 eV. A shell may have gaps between its marks, so its centre is a mean and needn't be a level. Weight in a distant band can pull a mark far out, and the centre too.", "The shares of the highest filled and the lowest empty state are means over any states that are degenerate with them. Those within 0.3 eV can differ, since a flatter band nearby can outweigh that state.", "The rest of the states lies in shells that aren't named, such as most elements' outer s, or in no orbital, as between the atoms. Most metals' empty p shells aren't projected on, so their neighbours' counts and shares take in part of that weight.", "The d shell of Y is wide enough to take in part of the neighbours' states, so its weight in the filled states can be too high.", "These states are calculated without spin–orbit coupling, which would split In 5p and Se 4p."], "caution": "The crystal's structure or ground state is in some doubt; see the notes after the results.", "structure": {"cell": {"a": 4.064, "c": 45.291}, "sites": [["Y", "3a", 0, 0, 0], ["In", "3b", 0, 0, 0.5], ["In", "6c", 0, 0, 0.2483], ["Se", "6c", 0, 0, 0.1329], ["Se", "6c", 0, 0, 0.3694]], "relaxed_in": "r²SCAN+rVV10", "starting_structure": "a calculated one from the Alexandria database"}, "values": {"filled_shells": {"Y 4d": {"electrons_per_atom": 1.8, "centre_eV": null, "lower_mark_eV": null, "upper_mark_eV": -1.7}, "In 5s": {"electrons_per_atom": 1.6, "centre_eV": -4.5, "lower_mark_eV": -7.5, "upper_mark_eV": -1.2}, "In 5p": {"electrons_per_atom": 1.2, "centre_eV": null, "lower_mark_eV": null, "upper_mark_eV": -2.5}, "Se 4p": {"electrons_per_atom": 4.6, "centre_eV": -3.53, "lower_mark_eV": -5.9, "upper_mark_eV": -1.8}}, "shares_within_0.3_eV_of_the_valence_band_top_percent": {"Se 4p": 61, "In 5s": 29, "In 5p": 4, "Y 4d": 2, "the rest": 4}, "shares_within_0.3_eV_of_the_conduction_band_bottom_percent": {"In 5p": 33, "In 5s": 30, "Se 4p": 23, "Y 4d": 7, "the rest": 7}, "shares_of_the_highest_filled_state_percent": {"Se 4p": 63, "In 5s": 27, "In 5p": 5, "the rest": 5}, "shares_of_the_lowest_empty_state_percent": {"In 5p": 39, "In 5s": 29, "Se 4p": 21, "Y 4d": 4, "the rest": 7}}, "ground_state": {"method": "r²SCAN+rVV10", "program": "our DFT code", "energy_above_hull_meV_per_atom": 69, "magnetic_order": "none"}, "notes_on_the_results": {"notes": ["Part of Y 4d lies far down, among the s bands, which pull its lower mark down to −12.0 eV, and can pull its centre too, which comes out at −4.29 eV, so neither is given as a value.", "Part of In 5p lies far down, among the s bands, which pull its lower mark down to −13.8 eV, and can pull its centre too, which comes out at −5.91 eV, so neither is given as a value.", "The remaining notes are on the crystal's structure and ground state.", "In r²SCAN+rVV10, a gap as narrow as this crystal's is often half the real one, or less."]}, "run_times": {"this_property": ["Our DFT code, r²SCAN+rVV10 single point with density of states (8 atoms, 8×8×8 k-mesh, 16×16×16 k-mesh for the density of states): 27 s on 16 vCPUs (AMD EPYC)."]}}